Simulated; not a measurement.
{"formula": "LiBaBS3", "space_group": "P2_1/c", "property": "refractive index and optical absorption", "method": {"name": "r²SCAN by independent particles, moved to HSE06's gap, without excitons, local fields, phonons or spin–orbit coupling", "program": "dft", "known_error": "In our tests on 54 crystals with direct gaps over 1.2 eV, it missed the refractive index measured below the gap by 3% on average, while Abbe numbers were about a quarter too high, and absorption near the edge was often only half the measured."}, "notes": ["Local fields, which are strong in a molecule or a molecular ion, would lower the index most along its bonds, and can halve the birefringence.", "The onsets share the error of HSE06's gap. In our tests on 150 semiconductors to which it gave 1 to 4 eV, HSE06 missed the measured gap by 0.3 eV on average, and was up to about 1 eV too narrow in ionic ones.", "Coordinates of k are in the reciprocal axes of the conventional cell.", "The remaining notes are on the crystal's structure and ground state.", "The gap in r²SCAN is typically 20 to 30% too narrow, by our tests."], "values": {"refractive_index_at_long_wavelengths": 2.13, "electronic_permittivity": 4.53, "refractive_index_at_589_nm": 2.21, "refractive_index_at_589_nm_by_polarisation": {"at 28° from a": 2.05, "along b": 2.26, "at 54° from c": 2.3}, "birefringence_at_long_wavelengths": 0.218, "birefringence_at_589_nm": 0.251, "abbe_number": 19, "onset_of_direct_absorption_at_1_per_μm_eV": 3.83, "onset_above_band_gap_eV": 0.74, "onset_of_direct_absorption_at_10_per_μm_eV": 4.26, "direct_absorption_at_589_nm_per_μm": 0, "efficiency_of_an_ideal_solar_cell_0.5_μm_thick_by_direct_absorption_percent": 0.7}, "structure": {"cell": {"a": 7.616, "b": 8.716, "c": 8.715, "beta": 116.16}, "sites": [["Li", "4e", 0.1146, 0.075, 0.2072], ["Ba", "4e", 0.3139, 0.6315, 0.1894], ["B", "4e", 0.2283, 0.1586, 0.9203], ["S", "4e", 0.0138, 0.1556, 0.7112], ["S", "4e", 0.2857, 0.5158, 0.5475], ["S", "4e", 0.3825, 0.1721, 0.4896]], "relaxed_in": "r²SCAN", "starting_structure": "a measured one from the Crystallography Open Database"}, "ground_state": {"method": "r²SCAN", "program": "dft", "energy_above_hull_meV_per_atom": 0, "magnetic_order": "none"}, "notes_on_the_results": {"notes": ["Every transition is moved up by 0.61 eV, which makes the least direct gap 3.09 eV, as in HSE06. That is also its band gap.", "The transition across r²SCAN's least direct gap, at the zone-boundary point k = (0.5, 0, 0), is forbidden or nearly so: its Kane energy 2|p|²/m is under 0.01 eV. The first transition at that point whose mean Kane energy is 1 eV or more lies 1.28 eV higher.", "Direct absorption that is under 1 per μm, but can still matter in a thick piece, begins at the least direct gap of 3.09 eV.", "Some polarisation reaches 1 per μm at 3.71 eV, and at 3.97 eV all of them do, a spread of 0.27 eV. The first polarisation lies along b and the last at 27° from c, 90° apart.", "Up to 10 eV, the mean ε₂, smoothed, has peaks of 4.5 at 5.2 eV, 6.5 at 7.1 eV and 6.2 at 9.2 eV.", "Sunlight (AM1.5G) offers 1.4 mA/cm² above the band gap of 3.09 eV, of which a film 500 nm thick on a mirror, with no reflection at its front, absorbs 0.3. With only the radiative loss of a perfect absorber with that gap, a film's efficiency would be 0.7%."]}, "run_times": {"this_property": ["HSE06 single point with band energies (24 atoms, 3×3×3 k-mesh, bands at 5 k-points): 25 s on 32 vCPUs (AMD EPYC).", "r²SCAN single point with independent-particle optics, 2 runs (24 atoms, 36 k-points): 43 s (1 k-point for the optics, 60 empty bands) and 30 min (118 empty bands) on 4 vCPUs (AMD EPYC).", "Together these used 2.2 vCPU-hours."]}}